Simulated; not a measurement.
{"formula": "LaIrP", "space_group": "P2_13", "property": "electric field gradients and quadrupole couplings", "method": {"name": "r²SCAN", "program": "dft", "known_error": "These runs use's own PAW data, which differ from the ground state's."}, "notes": ["The gradients are for atoms at rest. Vzz is the tensor's principal value of largest size. A coupling is the size of eQVzz/h, for the isotope's tabulated quadrupole moment Q (Stone, IAEA, INDC(NDS)-0833, 2021).", "Spin–orbit coupling is left out, which can move the gradients at and beside Ir. In our tests it moved some heavy elements' by next to nothing, and Bi's in Bi₂Se₃ by over half."], "caution": "Some of these results are doubtful; see the notes after them.", "structure": {"cell": {"a": 6.31}, "sites": [["La", "4a", 0.0979, 0.0979, 0.0979], ["Ir", "4a", 0.4168, 0.4168, 0.4168], ["P", "4a", 0.8255, 0.8255, 0.8255]], "relaxed_in": "r²SCAN", "starting_structure": "a calculated one from the Alexandria database"}, "values": {"sites": {"La": {"Vzz_1e21_V_per_m2": -0.06, "asymmetry": 0.0, "isotope": "139La", "quadrupole_coupling_size_MHz": 0.279, "highest_NQR_line_MHz": 0.06}, "Ir": {"Vzz_1e21_V_per_m2": 32.1, "asymmetry": 0.0, "Vzz_axis": "along ⟨111⟩", "isotope": "191Ir", "quadrupole_coupling_size_MHz": 634, "highest_NQR_line_MHz": 317}, "P": {"Vzz_1e21_V_per_m2": -0.42, "asymmetry": 0.0}}}, "ground_state": {"method": "r²SCAN", "program": "dft", "energy_above_hull_meV_per_atom": 0, "magnetic_order": "none"}, "notes_on_the_results": {"notes": ["Among the atoms of Ir, Vzz lies along 4 different directions.", "By Löwdin's projections in the DFT code, Ir's d orbitals hold 8.13 electrons, and dxy + dx²−y² − (dxz + dyz)/2 − dz² is −0.27, with z along the axis of Vzz. These counts move charge from anions to cations, so they compare only between sites with like neighbours, and to about 0.03 electron. A positive imbalance makes Vzz more positive, but uneven p orbitals, which aren't counted, often outweigh it.", "The gradient at Ir is less sure than the known error says.", "At La and P, a coarser mesh of k-points may change the gradient by up to a quarter, or by 0.04 × 10²¹ V/m² where it is small."]}, "run_times": {"this_property": ["r²SCAN single point with electric field gradients (12 atoms, 686 k-points): 72 s on 4 vCPUs (Intel Xeon).", "r²SCAN single point with electric field gradients on a coarser k-mesh as a check (12 atoms, 432 k-points): 49 s on 4 vCPUs (Intel Xeon).", "r²SCAN single point (12 atoms, 432 k-points): 35 s on 4 vCPUs (AMD EPYC).", "Together these used 10 vCPU-minutes."]}}